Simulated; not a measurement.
{"step": "Ta(NH2)Cp(CO)2* → TaCp(CO)2* + NH2*", "abbreviations": {"Cp": "cyclopentadienyl, C5H5"}, "face": "ε-TaN(10-11)", "about": "Part of a network of reactions for the thermal atomic layer deposition of TaN on itself. The slab was cut from the crystal at rev-vdW-DF2's lattice (a = 5.210, c = 2.913 Å), and is 9.2 Å thick, with its lowest 58% of atoms held and N outermost. In rev-vdW-DF2 it had the lowest surface energy of 12 endings with the film's own formula, of 4 low-index faces that aren't polar, each in its smallest cell. In rev-vdW-DF2's tests of this slab with Cl, CO and an adatom, a finer k-mesh than the energies' moved an energy of adsorption by up to 0.02 eV (0.7%), a wider cell (where the site was the same) by 0.006 eV (0.3%), and more held layers by 0.03 eV (1.1%), where the percentages are of those energies' mean size. Vibrations are taken on a rigid slab, so by the reduced mass the stretch of a bond to one of its N, other than H's, can be a quarter or more too low. The film is taken to be this form of the crystal, though it may grow in another, or be amorphous.", "method": "Plane-wave PAW DFT in our DFT code. rev-vdW-DF2 made the structures and vibrations, from starts that learned potentials proposed, and r²SCAN+rVV10, optB88-vdW and RPBE are single points on those structures. optB88-vdW is close kin to rev-vdW-DF2, so their agreement shows little, and RPBE has no dispersion, so it binds large fragments too weakly. A star marks what is adsorbed. Each fragment is alone in its cell on a clean face, where a film that grows is crowded and rough. Energies are electronic, with no zero-point energy unless they say so. The slab is Ta84N84, with its lowest 98 atoms held, in a cell of 1.96 nm² by 27.5 Å, with a dipole correction. Its k-mesh is 2×2 shifted for structures and 2×2 shifted for energies, which are extrapolated from a Gaussian smearing of 0.2 eV. Each energy had a search for lower electronic states. rev-vdW-DF2's also tested for a magnet, and the other methods have spin only where it found one. Wavenumbers are with the slab held still, so by the reduced mass the stretch of a bond to one of its atoms is too low, by up to about half where that atom is much the lighter. Reactants and products are each at their lowest found, and apart, from runs that aren't among those timed here. Atoms count as bonded within 1.22 times the sum of their covalent radii plus 0.1 Å, and hollows of different stacking aren't told apart.", "search": "The learned potential PET-MAD began 18 scans and 40 guesses with the bonds half made, and refined the lowest, which it also tried at 24 other places. Another learned potential climbed from 32 copies of the lowest tops. DFT tried 3 of the lowest paths, and a lower one may exist. Moves between sites and conformers are taken to be faster than the step. One calculator jumped between all these structures, which is the likely cause of any warning on its trajectory's energy.", "known_errors": ["Against 15 barriers of small molecules on Ru, Rh, Ir and NiAl, derived from measurements (three are those of functionals that match molecular beams, one of them RPBE), the mean absolute error was 0.41 eV (46% of the mean size) in rev-vdW-DF2, 0.50 (55%) in r²SCAN+rVV10, 0.35 (39%) in optB88-vdW and 0.16 (18%) in RPBE. On average rev-vdW-DF2 put the 7 from the gas 0.56 eV (77%) too low, the 5 splittings on the surface 0.29 eV (31%) too low and the 3 recombinations 0.28 eV (22%) too high. In rev-vdW-DF2, 29 differences between them of over 0.2 eV (0.87 on average) were 58% off, and 86% had the right sign. So rev-vdW-DF2 missed our pass mark (0.2 eV and 25%, with differences under 50% off and 85% right in sign). RPBE met it. Trends between faces are barely tested. No measured case had a halogen, a precursor or a large ligand, or was on Mo or a silicide.", "In all 26 whole reactions that were checked against tabulated enthalpies (of metal halides, carbonyls and RuO₄), all four methods put the way from the gaseous precursor to the film too far uphill, by a mean 1.6 to 1.9 eV a molecule (47% to 57% of the mean size). Their spread doesn't show this error, and how it's shared among the steps is unknown.", "A random 162 steps were searched again on PET-MAD alone, about three times as hard and from another seed. In rev-vdW-DF2 its top was over 0.1 eV lower (about 14% of a typical barrier) in 24, and that much higher in 11. Only 10 of the lower ones were converged saddles that lead to the products, and those were at most 0.5 eV lower.", "As a test of the program alone, VASP made r²SCAN+rVV10 single points on the same structures for 1099 steps of smaller fragments without spin. Its barriers differed from our DFT code's by a mean 0.004 eV (0.6% of their mean size), and by at most 0.03."], "outcome": "The top is a saddle that was converged on DFT's forces, with a negative curvature along its mode. DFT relaxations from its two sides gave the structures before and after it. Those could stop at 0.05 eV/Å, so either may be a shelf and no true minimum.", "top_above_the_reactants_eV": {"rev-vdW-DF2": 0.48, "r²SCAN+rVV10": 0.51, "optB88-vdW": 0.48, "RPBE": 0.43, "range": "0.08 eV, 17% of their mean size (0.03 eV without RPBE)"}, "reaction_energy_eV": {"rev-vdW-DF2": -0.74, "r²SCAN+rVV10": -0.71, "optB88-vdW": -0.73, "RPBE": -0.86, "range": "0.15 eV, 20% of their mean size (0.03 eV without RPBE)", "signs": "agree"}, "rates": {"about": "By transition-state theory, at kT/h over the highest in free energy of the top and the two sides, with no tunnelling, diffusion or count of equivalent paths. Where two fragments meet, a constant is per site, and is to be multiplied by both coverages. The adsorbate's atoms vibrate harmonically on a rigid slab, with imaginary modes and those under 50 cm⁻¹ raised to that, which understates the entropy of what is loosely bound.", "°C": [200, 300, 400], "forward": {"rev-vdW-DF2_zero_point_change_to_the_top_eV": -0.05, "rev-vdW-DF2_prefactor_over_the_top_at_300_°C_per_s": "6.6e+12", "log10_rate_constant_per_s": {"rev-vdW-DF2": [8.2, 9.0, 9.6], "r²SCAN+rVV10": [7.8, 8.7, 9.4], "optB88-vdW": [8.1, 9.0, 9.6], "RPBE": [8.7, 9.5, 10.0], "range": [0.9, 0.8, 0.6], "range_without_RPBE": [0.4, 0.3, 0.2]}}, "backward": {"rev-vdW-DF2_zero_point_change_to_the_top_eV": -0.04, "rev-vdW-DF2_prefactor_over_the_top_at_300_°C_per_s": "6.1e+12", "log10_rate_constant_per_s": {"rev-vdW-DF2": [0.2, 2.5, 4.0], "r²SCAN+rVV10": [0.2, 2.5, 4.0], "optB88-vdW": [0.2, 2.5, 4.0], "RPBE": [-0.5, 1.9, 3.5], "range": [0.7, 0.6, 0.5], "range_without_RPBE": [0.0, 0.0, 0.0]}}}, "in_rev-vdW-DF2": {"apart": {"Ta(NH2)Cp(CO)2*": "Ta to 2 N and 3 Ta; C to 2 Ta (×2); O to 1 Ta; O to 2 Ta; N to 1 Ta", "TaCp(CO)2*": "Ta to 2 N and 4 Ta; C to 2 Ta (×2); O to 1 Ta (×2)", "NH2*": "N to 2 Ta"}, "along_the_path": {"before": {"eV_against_the_top_on_the_structures_mesh": -0.48, "parting_Ta1–N16_Å": 2.26, "bonded": "Ta to 2 N and 3 Ta; C to 2 Ta (×2); O to 1 Ta; O to 2 Ta; N to 1 Ta"}, "top": {"eV_against_the_top_on_the_structures_mesh": 0.0, "parting_Ta1–N16_Å": 2.98, "bonded": "Ta to 2 N and 4 Ta; C to 2 Ta (×2); O to 1 Ta; O to 2 Ta; N to 1 Ta"}, "after": {"eV_against_the_top_on_the_structures_mesh": -1.54, "parting_Ta1–N16_Å": 4.66, "bonded": "Ta to 2 N and 3 Ta; C to 2 Ta (×2); O to 1 Ta; O to 2 Ta; N to 2 Ta"}}, "at_the_top": {"bonds_to_the_slab_Å": {"Ta1–N(s)": [2.05, 2.26], "Ta1–Ta(s)": [2.98, 3.01, 3.05, 3.64], "C12–Ta(s)": [2.07, 2.22], "O13–Ta(s)": [2.15], "C14–Ta(s)": [2.2, 2.33], "O15–Ta(s)": [2.14, 2.23], "N16–Ta(s)": [2.11]}, "own_bonds_Å": {"Ta1–C2": 2.47, "Ta1–C4": 2.45, "C2–C4": 1.42, "Ta1–C6": 2.45, "C4–C6": 1.43, "Ta1–C8": 2.47, "C6–C8": 1.42, "Ta1–C10": 2.47, "C2–C10": 1.42, "C8–C10": 1.42, "C12–O13": 1.28, "Ta1–C14": 2.01, "C14–O15": 1.36}, "bader_charge_e": -1.69, "bader_charges_e": {"Ta1": 1.97, "C2": -0.12, "C4": -0.16, "C6": -0.16, "C8": -0.11, "C10": -0.14, "C12": -0.08, "O13": -1.13, "C14": -0.43, "O15": -1.13, "N16": -1.23}, "work_function_eV": {"clean": 4.27, "with_it": 3.93}, "d_band_centre_of_the_bonded_atoms_when_clean_eV": 0.94, "largest_move_of_a_slab_atom_Å": 0.15, "wavenumbers_cm-1": "163i 71 75 80 115 119 137 167 176 259 273 280 283 301 345 365 420 450 477 494 544 551 579 586 597 611 642 806 807 814 831 832 891 902 1003 1013 1054 1059 1110 1123 1248 1337 1357 1361 1424 1427 1478 3133 3137 3148 3153 3162 3353 3460", "structure_Å": "Ta1 0.00 0.00 1.21; C2 -0.98 -1.25 3.10; H3 -1.68 -2.06 2.88; C4 -1.34 0.11 3.26; H5 -2.35 0.51 3.20; C6 -0.14 0.85 3.51; H7 -0.06 1.92 3.68; C8 0.94 -0.06 3.50; H9 1.99 0.19 3.62; C10 0.43 -1.36 3.22; H11 1.01 -2.27 3.10; C12 -2.66 -0.91 0.62; O13 -3.70 -0.79 1.35; C14 1.95 0.28 0.78; O15 3.01 1.13 0.67; N16 -1.41 2.63 1.25; H17 -0.60 3.16 1.59; H18 -2.13 2.58 1.98; Ta(s) -1.60 -0.88 -1.15; Ta(s) 1.78 -1.38 -0.85; Ta(s) -1.95 2.35 -0.77; N(s) -0.46 0.93 -0.80; Ta(s) 1.45 1.99 -0.52; N(s) -0.01 -1.74 0.13; Ta(s) -4.26 0.14 -0.51; Ta(s) 4.19 0.97 -1.22"}}, "notes": ["Whatever has over nine atoms other than H is in a wider cell than the rest. Each energy is taken against its own cell's clean slab.", "Past the top further bonds part, to give TaCp(CO)* + NH2* + CO*, so the path doesn't end at the equation's products, and any backward rate follows only from detailed balance."], "doubts": ["Some of these results are doubtful; see the notes after them."], "notes_on_the_results": {"doubts": ["TaCp(CO)2* has a pose 0.38 eV lower in rev-vdW-DF2 that counts as broken, though its Ta–C distance is only 2.97 Å, so its energy depends on where a bond is taken to end."]}, "run_times": ["a search for a fragment's poses with the learned potential PET-MAD (186 atoms): 2,661 s on 16 vCPUs (Intel Xeon).", "a search for a step's saddles with the learned potential PET-MAD (186 atoms): 1,180 s on 16 vCPUs (AMD EPYC).", "rev-vdW-DF2 search for a saddle and its ends in our DFT code, with the learned potential PET-MAD choosing the steps, 2 runs (186 atoms): 3,618 to 6,071 s each on 16 vCPUs (AMD EPYC, Intel Xeon).", "rev-vdW-DF2 relaxation of a slab in our DFT code (168 atoms): 202 s on 16 vCPUs (Intel Xeon).", "a run of our DFT code that needed more memory, 2 runs (168 to 186 atoms): 312 to 418 s each on 16 vCPUs (AMD EPYC).", "rev-vdW-DF2 single point on a slab in our DFT code, with a search for lower electronic states, 2 runs (168 to 186 atoms): 890 to 1,604 s each on 32 vCPUs (AMD EPYC, Intel Xeon).", "r²SCAN+rVV10 single point on a slab in our DFT code, with a search for lower electronic states, 2 runs (168 to 186 atoms): 729 to 1,000 s each on 16 vCPUs (AMD EPYC, Intel Xeon).", "optB88-vdW single point on a slab in our DFT code, with a search for lower electronic states, 2 runs (168 to 186 atoms): 301 to 496 s each on 16 vCPUs (AMD EPYC, Intel Xeon).", "RPBE single point on a slab in our DFT code, with a search for lower electronic states, 2 runs (168 to 186 atoms): 214 to 431 s each on 16 vCPUs (Intel Xeon).", "rev-vdW-DF2 single point on a slab in our DFT code, with a search for lower electronic states (168 atoms): 192 s on 16 vCPUs (AMD EPYC).", "searches for saddles and their ends with a learned potential, and not DFT (186 atoms): 51 s on one shared H100.", "rev-vdW-DF2 force constants of an adsorbate by finite differences in our DFT code, 3 runs (186 atoms): 3,595 to 9,147 s each on 16 vCPUs (AMD EPYC, Intel Xeon)."]}